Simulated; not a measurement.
{"formula": "FrNiBr3", "space_group": "P6_3/mmc", "property": "band gap", "method": {"name": "HSE06, without phonons or spin–orbit coupling, but for the values that name the coupling", "program": "dft", "known_error": "In our tests on 44 magnetic insulators of 3d metals, HSE06 missed the measured gap, mostly an edge of absorption, by 0.7 eV on average, and was usually too wide."}, "notes": ["Whether the gap is direct is judged in the zone of the magnetic cell, which is twice as large as the crystal's primitive cell and folds its bands.", "Excitations within a partly filled d shell can absorb light far below this gap.", "That is with the moments along c, and is only an estimate, since a magnet's band edges may be other states in the two methods.", "The remaining notes are on the crystal's structure and ground state.", "Nearly all the compounds of Fr from which the hull is built are copies of like elements' compounds, so a missing competing phase is likelier than usual.", "r²SCAN+U+rVV10 can choose the wrong magnetic order, or give one to a crystal that really has none."], "structure": {"cell": {"a": 7.554, "c": 6.245}, "sites": [["Fr", "2c", "1/3", "2/3", 0.25], ["Ni", "2a", 0, 0, 0], ["Br", "6h", 0.8442, 0.6884, 0.25]], "relaxed_in": "r²SCAN+U+rVV10 (U = 2.4 eV on Ni)", "starting_structure": "a guess, made by putting other elements into another crystal's structure, with its cell estimated from like compounds, by learned potentials and a fit to DFT's volumes"}, "values": {"band_gap_eV": 3.69, "gap_type": "indirect, but nearly direct", "least_direct_gap_eV": 3.7, "band_gap_with_spin_orbit_eV": 3.56, "sizes_of_the_largest_moments_within_atomic_spheres_μB": {"Ni": 1.65}}, "ground_state": {"method": "r²SCAN+U+rVV10", "program": "dft", "energy_above_hull_meV_per_atom": 0, "band_gap_eV": 2.77, "band_gap_with_spin_orbit_eV": 2.64, "magnetic_order": "antiferromagnetic"}, "notes_on_the_results": {"notes": ["The gap with spin–orbit coupling is HSE06's, less the 0.13 eV that the coupling takes from the gap in r²SCAN+U+rVV10 on this structure."]}, "run_times": {"this_property": ["HSE06 single point with band energies (20 atoms, 8 k-points, bands at 2 k-points, spin-polarised): 47 s on 32 vCPUs (Intel Xeon)."]}}